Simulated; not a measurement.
{"formula": "AgPbF4", "space_group": "I4/mcm", "property": "electric field gradients and quadrupole couplings", "method": {"name": "r²SCAN", "program": "dft", "known_error": "In our tests on 74 crystals, none a known magnet or with a U, 83 quadrupole couplings lay typically 10% from the measured ones, but small ones can be far off, and in four salts with nearly degenerate d orbitals Fe's Mössbauer splittings were mostly 1.6 to 3 times too large."}, "notes": ["The gradients are for atoms at rest. Vzz is the tensor's principal value of largest size.", "Spin–orbit coupling is left out, which can move the gradients at and beside Pb. In our tests it moved some heavy elements' by next to nothing, and Bi's in Bi₂Se₃ by over half.", "We haven't compared a gradient at Pb with measurement, so the known error doesn't cover it.", "The gradients are those of the magnetic state, whose order, uneven filling of the orbitals or slight distortion can give a site a gradient or an asymmetry that the structure's symmetry forbids. Where it makes a site's atoms differ, the largest is given.", "The remaining notes are on the crystal's structure and ground state.", "r²SCAN can choose the wrong magnetic order, or give one to a crystal that really has none."], "caution": "The crystal's structure or ground state is in some doubt; see the notes after the results.", "values": {"sites": {"Ag": {"Vzz_1e21_V_per_m2": -8.63, "asymmetry": 0.21, "Vzz_axis": "at right angles to c"}, "Pb": {"Vzz_1e21_V_per_m2": 4.76, "asymmetry": 0.03}, "F": {"Vzz_1e21_V_per_m2": 9.27, "asymmetry": 0.4}}}, "structure": {"cell": {"a": 5.794, "c": 11.323}, "sites": [["Ag", "4d", 0, 0.5, 0], ["Pb", "4a", 0, 0, 0.25], ["F", "16l", 0.1869, 0.6869, 0.1271]], "relaxed_in": "r²SCAN", "starting_structure": "a calculated one, made by putting other elements into a structure from the Materials Project or the Crystallography Open Database and relaxing it with the learned potential PET-OMat"}, "ground_state": {"method": "r²SCAN", "program": "dft", "energy_above_hull_meV_per_atom": 0, "magnetic_order": "antiferromagnetic"}, "notes_on_the_results": {"notes": ["By Löwdin's projections, Ag's d orbitals hold 9.38 electrons, and dxy + dx²−y² − (dxz + dyz)/2 − dz² is −0.54, with z along the axis of Vzz. These counts move charge from anions to cations, so they compare only between sites with like neighbours, and to about 0.03 electron. A positive imbalance makes Vzz more positive, but uneven p orbitals, which aren't counted, often outweigh it.", "The remaining notes are on the crystal's structure and ground state.", "Without a U, the gap in r²SCAN of a compound with moments on an open d shell can be several times too narrow."]}, "run_times": {"this_property": ["r²SCAN single point with electric field gradients (24 atoms, 128 k-points, spin-polarised): 27 s on 16 vCPUs (Intel Xeon).", "r²SCAN single point (24 atoms, 128 k-points, spin-polarised): 47 s on 16 vCPUs (Intel Xeon).", "Together these used 20 vCPU-minutes."]}}